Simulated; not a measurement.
{"step": "SiHF3* → SiHF2* + F*", "face": "Rh(211)", "about": "Part of a network of reactions for the thermal atomic layer deposition of Rh on itself. The slab was cut from the crystal at rev-vdW-DF2's lattice (a = 3.811 Å), and is 8.4 Å thick, with its lowest 50% of atoms held. It has (111) terraces three atoms wide, between (100) steps. In rev-vdW-DF2's tests of this slab with Cl, CO and an adatom, a finer k-mesh than the energies' moved an energy of adsorption by up to 0.02 eV (1.3%), a wider cell (where the site was the same) by 0.006 eV (0.4%), and more held layers by 0.03 eV (1.7%), where the percentages are of those energies' mean size. The clean slab has no moment in rev-vdW-DF2, but r²SCAN+rVV10 has a magnetic state that is 2 meV an atom lower, which isn't used.", "method": "Plane-wave PAW DFT in our DFT code. rev-vdW-DF2 made the structures and vibrations, from starts that learned potentials proposed, and r²SCAN+rVV10, optB88-vdW and RPBE are single points on those structures. optB88-vdW is close kin to rev-vdW-DF2, so their agreement shows little, and RPBE has no dispersion, so it binds large fragments too weakly. A star marks what is adsorbed. Each fragment is alone in its cell on a clean face, where a film that grows is crowded and rough. Energies are electronic, with no zero-point energy unless they say so. The slab is Rh72, with its lowest 36 atoms held, in a cell of 1.07 nm² by 27.5 Å, with a dipole correction. Its k-mesh is 2×2 shifted for structures and 3×3 for energies, which are extrapolated from a Gaussian smearing of 0.2 eV. Each energy had a search for lower electronic states. rev-vdW-DF2's also tested for a magnet, and the other methods have spin only where it found one. Wavenumbers are with the slab held still, so by the reduced mass the stretch of a bond to one of its atoms is too low, by up to about half where that atom is much the lighter. Reactants and products are each at their lowest found, and apart, from runs that aren't among those timed here. For a metal complex that any cycle doses, a whole silane, H2, O2, O3 and N2O, that is only among the forms in which it lands from the gas. Free molecules and solids were relaxed in rev-vdW-DF2 too, in cells and meshes of their own, and each method has one cutoff for them and the slab. Atoms count as bonded within 1.22 times the sum of their covalent radii plus 0.1 Å, and hollows of different stacking aren't told apart.", "search": "The learned potential PET-MAD began 18 scans and 40 guesses with the bonds half made, and refined the lowest. Another learned potential climbed from 32 copies of the lowest tops. DFT tried 1 of the lowest paths, and a lower one may exist. Moves between sites and conformers are taken to be faster than the step. One calculator jumped between all these structures, which is the likely cause of any warning on its trajectory's energy.", "known_errors": ["Against 15 barriers of small molecules on Ru, Rh, Ir and NiAl, derived from measurements (three are those of functionals that match molecular beams, one of them RPBE), the mean absolute error was 0.41 eV (46% of the mean size) in rev-vdW-DF2, 0.50 (55%) in r²SCAN+rVV10, 0.35 (39%) in optB88-vdW and 0.16 (18%) in RPBE. On average rev-vdW-DF2 put the 7 from the gas 0.56 eV (77%) too low, the 5 splittings on the surface 0.29 eV (31%) too low and the 3 recombinations 0.28 eV (22%) too high. In rev-vdW-DF2, 29 differences between them of over 0.2 eV (0.87 on average) were 58% off, and 86% had the right sign. So rev-vdW-DF2 missed our pass mark (0.2 eV and 25%, with differences under 50% off and 85% right in sign). RPBE met it. Trends between faces are barely tested. No measured case had a halogen, a precursor or a large ligand, or was on Mo or a silicide.", "A random 162 steps were searched again on PET-MAD alone, about three times as hard and from another seed. In rev-vdW-DF2 its top was over 0.1 eV lower (about 14% of a typical barrier) in 24, and that much higher in 11. Only 10 of the lower ones were converged saddles that lead to the products, and those were at most 0.5 eV lower.", "As a test of the program alone, VASP made r²SCAN+rVV10 single points on the same structures for 1099 steps of smaller fragments without spin. Its barriers differed from our DFT code's by a mean 0.004 eV (0.6% of their mean size), and by at most 0.03."], "outcome": "The top is a saddle that was converged on DFT's forces, with a negative curvature along its mode. DFT relaxations from its two sides gave the structures before and after it. Those could stop at 0.05 eV/Å, so either may be a shelf and no true minimum. It's the highest point of a path of several stages, not all of which DFT followed. The reactants are still whole on both sides of this saddle, so it only changes how they're bound. A further search went on from there towards the products, and its top lies 0.49 eV lower in rev-vdW-DF2, though that is no converged saddle.", "top_above_the_reactants_eV": {"rev-vdW-DF2": 0.63, "r²SCAN+rVV10": 0.55, "optB88-vdW": 0.66, "RPBE": 0.84, "range": "0.29 eV, 43% of their mean size (0.11 eV without RPBE)"}, "top_above_the_free_molecule_eV": {"rev-vdW-DF2": 0.41, "r²SCAN+rVV10": 0.18, "optB88-vdW": 0.36, "RPBE": 0.99, "range": "0.81 eV, 167% of their mean size (0.23 eV without RPBE)", "signs": "agree"}, "reaction_energy_eV": {"rev-vdW-DF2": 0.11, "r²SCAN+rVV10": -0.02, "optB88-vdW": 0.14, "RPBE": 0.4, "range": "0.42 eV, 251% of their mean size (0.16 eV without RPBE)", "signs": "too near zero to tell"}, "rates": {"about": "By transition-state theory, at kT/h over the highest in free energy of the top and the two sides, with no tunnelling, diffusion or count of equivalent paths. Where two fragments meet, a constant is per site, and is to be multiplied by both coverages. The adsorbate's atoms vibrate harmonically on a rigid slab, with imaginary modes and those under 50 cm⁻¹ raised to that, which understates the entropy of what is loosely bound.", "°C": [200, 300, 400], "forward": {"rev-vdW-DF2_zero_point_change_to_the_top_eV": -0.03, "rev-vdW-DF2_prefactor_over_the_top_at_300_°C_per_s": "5.4e+11", "log10_rate_constant_per_s": {"rev-vdW-DF2": [5.3, 6.4, 7.2], "r²SCAN+rVV10": [6.2, 7.1, 7.8], "optB88-vdW": [5.0, 6.2, 7.0], "RPBE": [3.0, 4.6, 5.7], "range": [3.2, 2.5, 2.1], "range_without_RPBE": [1.2, 0.9, 0.8]}}, "backward": {"rev-vdW-DF2_zero_point_change_to_the_top_eV": 0.02, "rev-vdW-DF2_prefactor_over_the_top_at_300_°C_per_s": "3.0e+12", "log10_rate_constant_per_s": {"rev-vdW-DF2": [6.7, 7.7, 8.4], "r²SCAN+rVV10": [6.1, 7.3, 8.0], "optB88-vdW": [6.7, 7.7, 8.4], "RPBE": [7.6, 8.4, 9.0], "range": [1.5, 1.1, 1.0], "range_without_RPBE": [0.6, 0.4, 0.4]}}, "from_the_gas": {"about": "Of an ideal gas that is trapped at every collision, and then either leaves or takes this step, on 15 sites a nm².", "collisions_per_site_and_s_at_10_Pa": [8700.0, 7900.0, 7300.0], "log10_chance_per_collision": {"rev-vdW-DF2": [-8.0, -7.0, -6.4], "r²SCAN+rVV10": [-5.5, -5.0, -4.6], "optB88-vdW": [-7.4, -6.5, -5.9], "RPBE": [-14.1, -12.1, -10.7], "range": [8.6, 7.1, 6.1], "range_without_RPBE": [2.5, 2.0, 1.8]}}}, "in_rev-vdW-DF2": {"apart": {"SiHF3*": "no bond to the slab", "F*": "F to 2 Rh", "SiHF2*": "Si to 1 Rh"}, "along_the_path": {"before": {"eV_against_the_top_on_the_structures_mesh": -0.62, "parting_Si2–F4_Å": 1.59, "bonded": "no bond to the slab"}, "top": {"eV_against_the_top_on_the_structures_mesh": 0.0, "parting_Si2–F4_Å": 1.68, "bonded": "F to 1 Rh (×2); Si to 1 Rh"}, "after": {"eV_against_the_top_on_the_structures_mesh": -0.13, "parting_Si2–F4_Å": 1.79, "bonded": "F to 1 Rh (×2); Si to 1 Rh"}}, "at_the_top": {"bonds_to_the_slab_Å": {"F1–Rh(s)": [2.3], "Si2–Rh(s)": [2.65], "F4–Rh(s)": [2.36]}, "own_bonds_Å": {"F1–Si2": 1.67, "Si2–H3": 1.48, "Si2–F4": 1.68, "Si2–F5": 1.6}, "bader_charge_e": -0.21, "bader_charges_e": {"F1": -0.84, "Si2": 2.94, "H3": -0.62, "F4": -0.83, "F5": -0.85}, "work_function_eV": {"clean": 5.15, "with_it": 5.29}, "d_band_centre_of_the_bonded_atoms_when_clean_eV": -1.6, "largest_move_of_a_slab_atom_Å": 0.09, "wavenumbers_cm-1": "147i 27 29 59 73 163 212 284 327 572 736 752 866 968 2221", "structure_Å": "F1 0.00 0.00 2.28; Si2 -1.46 0.74 2.61; H3 -1.04 1.26 3.93; F4 -2.45 2.06 2.25; F5 -2.48 -0.48 2.78; Rh(s) 0.19 -0.32 0.01; Rh(s) -1.88 1.35 0.07"}}, "notes": ["SiHF3* is taken as it lands from the gas, with no full bond from its Si to the slab. A form with one may be much lower, and may be the one in which it lands on another face.", "In RPBE the reactant lies above the free molecule at this structure, so that method's rates here mean little."], "doubts": ["Some of these results are doubtful; see the notes after them."], "notes_on_the_results": {"doubts": ["On PET-MAD the molecule broke as it landed in 84 of 112 tries, so it probably also has a faster way to split than this one."]}, "run_times": ["a search for a fragment's poses with the learned potential PET-MAD (77 atoms): 903 s on 16 vCPUs (Intel Xeon).", "a search for a step's saddles with the learned potential PET-MAD, 2 runs (77 atoms): 2,186 to 2,342 s each on 16 vCPUs (AMD EPYC, Intel Xeon).", "rev-vdW-DF2 search for a saddle and its ends in our DFT code, with the learned potential PET-MAD choosing the steps, 3 runs (77 atoms): 779 to 5,839 s each on 16 vCPUs (AMD EPYC, Intel Xeon).", "rev-vdW-DF2 relaxation of a slab in our DFT code (72 atoms): 34 s on 16 vCPUs (AMD EPYC).", "rev-vdW-DF2 single point on a slab in our DFT code, with a search for lower electronic states, 3 runs (72 to 77 atoms): 21 to 683 s each on 16 vCPUs (AMD EPYC, Intel Xeon).", "r²SCAN+rVV10 single point on a slab in our DFT code, with a search for lower electronic states, 2 runs (72 to 77 atoms): 139 to 297 s each on 16 vCPUs (AMD EPYC, Intel Xeon).", "optB88-vdW single point on a slab in our DFT code, with a search for lower electronic states, 2 runs (72 to 77 atoms): 38 to 80 s each on 16 vCPUs (AMD EPYC, Intel Xeon).", "RPBE single point on a slab in our DFT code, with a search for lower electronic states, 2 runs (72 to 77 atoms): 29 to 106 s each on 16 vCPUs (AMD EPYC, Intel Xeon).", "searches for saddles and their ends with a learned potential, and not DFT (77 atoms): 22 s on one shared H100.", "rev-vdW-DF2 force constants of an adsorbate by finite differences in our DFT code (77 atoms): 649 s on 16 vCPUs (AMD EPYC)."]}